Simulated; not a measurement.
{"step": "SiBrI3* → SiI3* + Br*", "face": "Mo₃Si(110)", "about": "Part of a network of reactions for the thermal atomic layer deposition of Mo3Si on itself. The slab was cut from the crystal at rev-vdW-DF2's lattice (a = 4.891 Å), and is 6.7 Å thick, with its lowest 44% of atoms held and Si outermost. In rev-vdW-DF2 it had the lowest surface energy of 15 endings of 5 low-index faces that aren't polar, each in its smallest cell, at chemical potentials midway between those of the film's equilibria with its two neighbouring solids. In rev-vdW-DF2's tests of this slab with Cl, CO and an adatom, a finer k-mesh than the energies' moved an energy of adsorption by up to 0.008 eV (0.5%), a wider cell (where the site was the same) by 0.005 eV (0.3%), and more held layers by 0.05 eV (3.1%), where the percentages are of those energies' mean size.", "method": "Plane-wave PAW DFT in our DFT code. rev-vdW-DF2 made the structures and vibrations, from starts that learned potentials proposed, and r²SCAN+rVV10, optB88-vdW and RPBE are single points on those structures. optB88-vdW is close kin to rev-vdW-DF2, so their agreement shows little, and RPBE has no dispersion, so it binds large fragments too weakly. A star marks what is adsorbed. Each fragment is alone in its cell on a clean face, where a film that grows is crowded and rough. Energies are electronic, with no zero-point energy unless they say so. The slab is Mo48Si24, with its lowest 32 atoms held, in a cell of 1.35 nm² by 25 Å, with a dipole correction. Its k-mesh is 2×2 shifted for structures and 3×3 shifted for energies, which are extrapolated from a Gaussian smearing of 0.2 eV. Each energy had a search for lower electronic states. rev-vdW-DF2's also tested for a magnet, and the other methods have spin only where it found one. Wavenumbers are with the slab held still, so by the reduced mass the stretch of a bond to one of its atoms is too low, by up to about half where that atom is much the lighter. Reactants and products are each at their lowest found, and apart, from runs that aren't among those timed here. For a metal complex that any cycle doses, a whole silane, H2, O2, O3 and N2O, that is only among the forms in which it lands from the gas. Free molecules and solids were relaxed in rev-vdW-DF2 too, in cells and meshes of their own, and each method has one cutoff for them and the slab. Atoms count as bonded within 1.22 times the sum of their covalent radii plus 0.1 Å, and hollows of different stacking aren't told apart.", "search": "The learned potential PET-MAD began 18 scans and 40 guesses with the bonds half made, and refined the lowest, which it also tried at 24 other places. Another learned potential climbed from 32 copies of the lowest tops. DFT tried 2 of the lowest paths, and a lower one may exist. Moves between sites and conformers are taken to be faster than the step. One calculator jumped between all these structures, which is the likely cause of any warning on its trajectory's energy.", "known_errors": ["Against 15 barriers of small molecules on Ru, Rh, Ir and NiAl, derived from measurements (three are those of functionals that match molecular beams, one of them RPBE), the mean absolute error was 0.41 eV (46% of the mean size) in rev-vdW-DF2, 0.50 (55%) in r²SCAN+rVV10, 0.35 (39%) in optB88-vdW and 0.16 (18%) in RPBE. On average rev-vdW-DF2 put the 7 from the gas 0.56 eV (77%) too low, the 5 splittings on the surface 0.29 eV (31%) too low and the 3 recombinations 0.28 eV (22%) too high. In rev-vdW-DF2, 29 differences between them of over 0.2 eV (0.87 on average) were 58% off, and 86% had the right sign. So rev-vdW-DF2 missed our pass mark (0.2 eV and 25%, with differences under 50% off and 85% right in sign). RPBE met it. Trends between faces are barely tested. No measured case had a halogen, a precursor or a large ligand, or was on Mo or a silicide.", "A random 162 steps were searched again on PET-MAD alone, about three times as hard and from another seed. In rev-vdW-DF2 its top was over 0.1 eV lower (about 14% of a typical barrier) in 24, and that much higher in 11. Only 10 of the lower ones were converged saddles that lead to the products, and those were at most 0.5 eV lower.", "As a test of the program alone, VASP made r²SCAN+rVV10 single points on the same structures for 1099 steps of smaller fragments without spin. Its barriers differed from our DFT code's by a mean 0.004 eV (0.6% of their mean size), and by at most 0.03."], "outcome": "In DFT a rough band between a minimum of the reactants and one of the products showed no saddle above both, so the top is the highest minimum on it.", "top_above_the_reactants_eV": {"rev-vdW-DF2": 0.47, "r²SCAN+rVV10": 0.45, "optB88-vdW": 0.42, "RPBE": 0.22, "range": "0.25 eV, 64% of their mean size (0.05 eV without RPBE)"}, "top_above_the_free_molecule_eV": {"rev-vdW-DF2": -2.02, "r²SCAN+rVV10": -1.95, "optB88-vdW": -2.07, "RPBE": -0.65, "range": "1.42 eV, 85% of their mean size (0.12 eV without RPBE)", "signs": "agree"}, "reaction_energy_eV": {"rev-vdW-DF2": -0.38, "r²SCAN+rVV10": -0.36, "optB88-vdW": -0.38, "RPBE": -0.47, "range": "0.11 eV, 28% of their mean size (0.02 eV without RPBE)", "signs": "agree"}, "rates": {"about": "By transition-state theory, at kT/h over the highest in free energy of the top and the two sides, with no tunnelling, diffusion or count of equivalent paths. Where two fragments meet, a constant is per site, and is to be multiplied by both coverages. The adsorbate's atoms vibrate harmonically on a rigid slab, with imaginary modes and those under 50 cm⁻¹ raised to that, which understates the entropy of what is loosely bound.", "°C": [200, 300, 400], "forward": {"rev-vdW-DF2_zero_point_change_to_the_top_eV": 0.0, "rev-vdW-DF2_prefactor_over_the_top_at_300_°C_per_s": "3.0e+13", "log10_rate_constant_per_s": {"rev-vdW-DF2": [8.3, 9.3, 10.0], "r²SCAN+rVV10": [8.6, 9.5, 10.2], "optB88-vdW": [8.9, 9.8, 10.4], "RPBE": [11.0, 11.5, 11.9], "range": [2.7, 2.2, 1.9], "range_without_RPBE": [0.6, 0.5, 0.4]}}, "backward": {"rev-vdW-DF2_zero_point_change_to_the_top_eV": 0.01, "rev-vdW-DF2_prefactor_over_the_top_at_300_°C_per_s": "1.3e+13", "log10_rate_constant_per_s": {"rev-vdW-DF2": [3.9, 5.6, 6.8], "r²SCAN+rVV10": [4.4, 5.9, 7.1], "optB88-vdW": [4.5, 6.0, 7.2], "RPBE": [5.6, 7.0, 8.0], "range": [1.7, 1.4, 1.2], "range_without_RPBE": [0.6, 0.4, 0.4]}}, "from_the_gas": {"about": "Of an ideal gas that is trapped at every collision, and then either leaves or takes this step, on 15 sites a nm².", "collisions_per_site_and_s_at_10_Pa": [3700.0, 3300.0, 3100.0], "log10_chance_per_collision": {"rev-vdW-DF2": [0.0, 0.0, 0.0], "r²SCAN+rVV10": [0.0, 0.0, 0.0], "optB88-vdW": [0.0, 0.0, 0.0], "RPBE": [0.0, 0.0, -0.1], "range": [0.0, 0.0, 0.1], "range_without_RPBE": [0.0, 0.0, 0.0]}}}, "in_rev-vdW-DF2": {"apart": {"SiBrI3*": "Si to 1 Si; I to 1 Mo (×3)", "Br*": "Br to 1 Mo and 1 Si", "SiI3*": "Si to 1 Mo; I to 1 Mo (×2)"}, "along_the_path": {"before": {"eV_against_the_top_on_the_structures_mesh": -0.38, "parting_Br1–Si2_Å": 2.53, "bonded": "Br to 1 Mo; Si to 1 Si; I to 1 Mo (×2)"}, "top": {"eV_against_the_top_on_the_structures_mesh": 0.0, "parting_Br1–Si2_Å": 4.86, "bonded": "Br to 1 Si; Si to 1 Si; I to 1 Mo (×2)"}, "after": {"eV_against_the_top_on_the_structures_mesh": 0.0, "parting_Br1–Si2_Å": 4.86, "bonded": "Br to 1 Si; Si to 1 Si; I to 1 Mo (×2)"}}, "at_the_top": {"bonds_to_the_slab_Å": {"Br1–Si(s)": [2.31], "Si2–Si(s)": [2.38], "I3–Mo(s)": [2.92], "I5–Mo(s)": [2.98]}, "own_bonds_Å": {"Si2–I3": 2.58, "Si2–I4": 2.49, "Si2–I5": 2.59}, "bader_charge_e": -0.89, "bader_charges_e": {"Br1": -0.63, "Si2": 0.78, "I3": -0.32, "I4": -0.38, "I5": -0.33}, "work_function_eV": {"clean": 4.7, "with_it": 4.76}, "d_band_centre_of_the_bonded_atoms_when_clean_eV": -0.28, "largest_move_of_a_slab_atom_Å": 0.13, "wavenumbers_cm-1": "10 20 29 38 41 46 65 71 79 83 102 173 278 293 369", "structure_Å": "Br1 0.00 0.00 2.36; Si2 -4.37 2.12 2.36; I3 -6.36 3.77 2.37; I4 -2.90 2.39 4.35; I5 -5.63 -0.14 2.48; Si(s) -0.04 -0.51 0.11; Si(s) -3.99 2.30 0.02; Mo(s) -6.44 3.21 -0.50; Mo(s) -5.62 0.10 -0.49"}}, "doubts": ["Some of these results are doubtful; see the notes after them."], "notes_on_the_results": {"doubts": ["On PET-MAD the molecule broke as it landed in 23 of 112 tries, so it probably also has a faster way to split than this one."]}, "run_times": ["a search for a fragment's poses with the learned potential PET-MAD (77 atoms): 789 s on 16 vCPUs (AMD EPYC).", "a search for a step's saddles with the learned potential PET-MAD (77 atoms): 2,184 s on 16 vCPUs (Intel Xeon).", "rev-vdW-DF2 search for a saddle and its ends in our DFT code, with the learned potential PET-MAD choosing the steps (77 atoms): 1,824 s on 16 vCPUs (Intel Xeon).", "rev-vdW-DF2 relaxation of a slab in our DFT code (72 atoms): 31 s on 16 vCPUs (AMD EPYC).", "rev-vdW-DF2 single point on a slab in our DFT code, with a search for lower electronic states, 3 runs (72 to 77 atoms): 15 to 260 s each on 16 vCPUs (AMD EPYC).", "r²SCAN+rVV10 single point on a slab in our DFT code, with a search for lower electronic states, 2 runs (72 to 77 atoms): 108 to 212 s each on 16 vCPUs (AMD EPYC, Intel Xeon).", "optB88-vdW single point on a slab in our DFT code, with a search for lower electronic states, 2 runs (72 to 77 atoms): 43 to 56 s each on 16 vCPUs (AMD EPYC).", "RPBE single point on a slab in our DFT code, with a search for lower electronic states, 2 runs (72 to 77 atoms): 35 to 47 s each on 16 vCPUs (AMD EPYC).", "searches for saddles and their ends with a learned potential, and not DFT (77 atoms): 19 s on one shared H100.", "rev-vdW-DF2 force constants of an adsorbate by finite differences in our DFT code (77 atoms): 379 s on 16 vCPUs (AMD EPYC)."]}